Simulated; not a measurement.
{"formula": "C8H14CuO12", "space_group": "P2_1", "property": "relaxed structure and formation energy", "method": {"name": "r²SCAN+rVV10", "program": "dft", "known_error": "On molecular and organic crystals with hydrogen in our tests, none with a Hubbard U, it put 14 formation energies 0.1 eV per atom below their measured enthalpies, and made volumes 5% too small, on average. Its competing phases and elements may have used any of our builds. Put on one zero, their energies agreed within 0.13 meV per atom in nine of ten, but about one magnetic run in fifty ended in another state."}, "notes": ["The hull is built from a list of measured and predicted phases of these elements, in the same method. Most of those were relaxed by a learned potential and then loosely by DFT, which in a few left the potential's cell as it was.", "In our tests the cohesive energies of 22 transition metals missed by 0.4 eV per atom on average, and a compound carries its elements' errors in proportion.", "The formation energy leaves out zero-point energy, which matters with so much hydrogen.", "An organic compound can lie far above the hull and still keep, since its bonds change only over high barriers.", "The groups are judged by their atoms' distances, and leave out bonds to metals.", "A label such as H1 counts that element's sites, in the structure's order.", "The formation energy is relative to fcc Cu, H₂ molecules, graphite and O₂ molecules.", "Our list of phases has no other structure of this formula, so none was compared.", "r²SCAN binds monovalent Cu in oxides too weakly against divalent Cu and the metal, by about 0.1 eV for each Cu atom in our test against measurement. So it makes Cu₂O unstable against CuO and Cu, though the real one is stable.", "Without a U, the gap in r²SCAN+rVV10 of a compound with moments on an open d shell can be several times too narrow.", "r²SCAN+rVV10 can choose the wrong magnetic order, or give one to a crystal that really has none."], "caution": "Some of these results are doubtful; see the notes after them.", "structure": {"cell": {"a": 7.529, "b": 10.064, "c": 7.907, "beta": 93.15}, "sites": [["Cu", "2a", 0.2267, 0.0008, 0.2409], ["H", "2a", -0.0078, 0.1595, 0.6437], ["H", "2a", 0.0591, 0.5469, 0.1938], ["H", "2a", 0.059, 0.7408, -0.0113], ["H", "2a", 0.0934, 0.402, 0.8745], ["H", "2a", 0.0763, 0.8695, 0.5654], ["H", "2a", 0.1403, 0.6028, 0.6469], ["H", "2a", 0.2085, 0.4888, 0.5316], ["H", "2a", 0.3101, 0.4993, 0.0237], ["H", "2a", 0.3844, 0.3973, 0.897], ["H", "2a", 0.3864, 0.2685, 0.1713], ["H", "2a", 0.4359, 0.1432, 0.777], ["H", "2a", 0.4415, 0.4412, 0.3882], ["H", "2a", 0.4444, 0.5917, 0.661], ["H", "2a", 0.492, 0.3204, 0.5451], ["C", "2a", 0.0054, 0.1413, 0.7797], ["C", "2a", 0.0863, 0.7516, 0.1257], ["C", "2a", 0.1825, 0.2554, 0.3428], ["C", "2a", 0.1974, 0.1292, 0.8402], ["C", "2a", 0.2879, 0.7451, 0.1549], ["C", "2a", 0.3187, 0.8428, 0.6467], ["C", "2a", 0.3777, 0.2455, 0.3061], ["C", "2a", 0.4938, 0.3406, 0.4098], ["O", "2a", 0.0282, 0.8794, 0.1795], ["O", "2a", 0.0894, 0.1505, 0.3174], ["O", "2a", 0.1206, 0.3631, 0.3904], ["O", "2a", 0.2009, 0.8747, 0.5224], ["O", "2a", 0.2446, 0.1037, 0.9868], ["O", "2a", 0.2469, 0.5611, 0.6072], ["O", "2a", 0.2821, 0.4164, 0.9626], ["O", "2a", 0.2791, 0.8196, 0.7907], ["O", "2a", 0.3112, 0.1506, 0.7224], ["O", "2a", 0.364, 0.6353, 0.148], ["O", "2a", 0.3717, 0.853, 0.1854], ["O", "2a", 0.4237, 0.1092, 0.3356]], "relaxed_in": "r²SCAN+rVV10", "before_relaxation": {"source": "a measured one from the Crystallography Open Database", "space_group": "P2_1", "cell": {"a": 7.591, "b": 10.23, "c": 8.184, "beta": 92.8}, "sites": [["Cu", "2a", 0.2303, 0, 0.2412], ["H", "2a", 0.0008, 0.1688, 0.6656], ["H", "2a", 0.0604, 0.5648, 0.2078], ["H", "2a", 0.0612, 0.7446, 0.0088], ["H", "2a", 0.062, 0.3987, 0.8665], ["H", "2a", 0.1166, 0.8285, 0.5271], ["H", "2a", 0.147, 0.5798, 0.63], ["H", "2a", 0.236, 0.4937, 0.543], ["H", "2a", 0.29, 0.4937, 0], ["H", "2a", 0.36, 0.3947, 0.92], ["H", "2a", 0.3904, 0.2724, 0.1879], ["H", "2a", 0.4071, 0.1418, 0.7763], ["H", "2a", 0.4462, 0.42, 0.4102], ["H", "2a", 0.465, 0.6036, 0.6665], ["H", "2a", 0.4991, 0.2998, 0.5211], ["C", "2a", 0.0024, 0.1467, 0.781], ["C", "2a", 0.0907, 0.7542, 0.1261], ["C", "2a", 0.1858, 0.2506, 0.3425], ["C", "2a", 0.1905, 0.1305, 0.8456], ["C", "2a", 0.2915, 0.7472, 0.1552], ["C", "2a", 0.3182, 0.8398, 0.6471], ["C", "2a", 0.3801, 0.2455, 0.302], ["C", "2a", 0.4963, 0.3328, 0.4099], ["O", "2a", 0.034, 0.8813, 0.1786], ["O", "2a", 0.0956, 0.1468, 0.3185], ["O", "2a", 0.1238, 0.356, 0.3899], ["O", "2a", 0.2028, 0.8769, 0.5283], ["O", "2a", 0.2317, 0.1011, 0.9851], ["O", "2a", 0.2464, 0.5598, 0.5983], ["O", "2a", 0.2772, 0.4235, 0.9559], ["O", "2a", 0.2775, 0.8163, 0.7835], ["O", "2a", 0.3075, 0.1534, 0.7354], ["O", "2a", 0.3646, 0.6404, 0.1435], ["O", "2a", 0.373, 0.8531, 0.1895], ["O", "2a", 0.428, 0.1098, 0.3166]]}}, "values": {"formation_energy_eV_per_atom": -0.826, "energy_above_hull_meV_per_atom": 110, "cohesive_energy_eV_per_atom": 4.62, "band_gap_eV": 1.87, "gap_is_direct": true, "least_direct_gap_eV": 1.87, "density_g_per_cm3": 2.03, "volume_Å3_per_atom": 8.55, "magnetic_order": "ferromagnetic", "kind_of_order_is_decided_in_this_method": false, "net_moment_μB_per_formula_unit": 1.0, "covalent_groups_of_non_metals_per_formula_unit": {"C4H5O5": 2, "H2O": 2}, "dimensions_of_bonding": 1, "is_polar": true, "nearest_neighbours_Å": {"H–O": 0.97, "H–C": 1.09, "C–O": 1.22, "Cu–O": 1.91}, "neighbours": {"Cu": "6 O (4 at 1.91 to 1.97, 1 at 2.27 and 1 at 2.58 Å) [CuO₆ octahedron, uneven bonds, angles 79 to 99°]", "H1, H2, H3, H10, H12 and H14": "1 C at 1.09 to 1.10 Å", "H4, H5, H8, H11 and H13": "1 O at 0.98 to 1.02 Å, facing 1 O at 1.54 to 1.72 Å (O–H···O 166 to 176°)", "H6 and H7": "1 O at 0.97 to 0.98 Å, facing 1 O at 1.79 to 1.83 Å (O–H···O 165 to 175°)", "H9": "1 O at 0.97 Å, facing 1 O at 2.03 Å (O–H···O 166°)", "C1 and C8": "2 H at 1.09 to 1.10 Å (108 to 109° apart) and 2 C at 1.50 to 1.53 Å (C–C–C 111 to 112°)", "C2 and C7": "1 H at 1.10 Å, 1 O at 1.43 Å and 2 C at 1.51 to 1.53 Å", "C3, C4, C5 and C6": "2 O at 1.22 to 1.33 Å (123 to 124° apart) and 1 C at 1.50 to 1.52 Å", "O1 and O12": "1 H at 1.01 Å, 1 C at 1.43 Å and 1 Cu at 1.96 to 1.97 Å (C–O–Cu 107 to 113°)", "O2 and O11": "1 C at 1.27 to 1.28 Å and 1 Cu at 1.91 to 1.94 Å (C–O–Cu 113 to 115°)", "O3, O8 and O10": "1 C at 1.22 to 1.25 Å", "O4": "1 H at 1.02 Å, 1 C at 1.33 Å and 1 Cu at 2.58 Å (C–O–Cu 133°)", "O5": "1 C at 1.22 Å and 1 Cu at 2.27 Å (C–O–Cu 155°)", "O6 and O7": "2 H at 0.97 to 0.98 Å (106 to 107° apart)", "O9": "1 H at 1.01 Å and 1 C at 1.32 Å"}, "shortest_distances_of_other_pairs_Å": {"Cu–C": 2.71}, "lowest_mixture_of_other_formulas": [{"formula": "H2O", "space_group": "R-3", "share_of_atoms": 0.6, "formation_energy_eV_per_atom": -1.067, "structure_is_from": "the Materials Project"}, {"formula": "CO2", "space_group": "Pa-3", "share_of_atoms": 0.214, "formation_energy_eV_per_atom": -1.384, "structure_is_from": "the Materials Project"}, {"formula": "C", "share_of_atoms": 0.157}, {"formula": "Cu", "share_of_atoms": 0.029}], "energy_above_that_mixture_meV_per_atom": 110}, "measured": ["The calculation began from the structure of COD 7205913 (Gudavarthy et al., Journal of Materials Chemistry, 2011, doi:10.1039/c0jm03423a)."], "notes_on_the_results": {"notes": ["DFT reaches this structure both by itself and after a learned potential has taken the relaxation's first steps. No distortion of lower symmetry was looked for, except any that an order of spins or orbitals brings, so the crystal may be unstable against one.", "Its volume ends 6% smaller than in the measured structure from which it began. The calculation leaves out thermal and zero-point expansion.", "The strongest bonds, judged by their lengths, form chains and separate H₂O groups, and the shortest contact between those is H–O at 1.54 Å. That joins two of one kind of part, and not parts of different kinds. Between atoms other than H it is O–O at 2.54 Å.", "The magnetic order is undecided, since the lowest states are too close to rank with confidence. The spins lie 7.1 Å or more apart and hardly couple, so they would be paramagnetic at all but the lowest temperatures.", "The band gap is direct, at a point near k = (0.42, 0.22, −0.17). Both edges of the gap belong to the minority spin. The valence bands are as high at the zone-boundary point k = (0.5, 0, 0), to within 0.01 eV. The conduction bands are as low at a point near k = (0.5, 0.33, −0.5), to within 0.01 eV. Here k is in the reciprocal axes of the conventional cell."]}, "run_times": {"relaxation_and_ground_state": ["The learned potential PET-MAD, first guess at the structure, which DFT may not use (70 atoms): 33 s on 4 vCPUs (Intel Xeon).", "r²SCAN+rVV10 single point, 15 runs: from 6 s (70 atoms, 16 k-points, light settings) to 37 s (140 atoms, 12 k-points, spin-polarised, light settings) on 16 vCPUs (AMD EPYC), summing to 5.6 min.", "r²SCAN+rVV10 relaxation, 4 runs (70 atoms, spin-polarised): from 68 s to 1.7 min (both of those: 72 k-points, 2 steps) on 16 vCPUs (AMD EPYC), summing to 5.3 min.", "r²SCAN+rVV10 single point with band energies, 2 runs (70 atoms, 72 k-points, spin-polarised): 88 s (bands at 58 k-points) and 1.9 min (bands at 34 k-points) on 16 vCPUs (AMD EPYC).", "Together these used 3.9 vCPU-hours."]}}